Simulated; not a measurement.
{"formula": "Hf4GeP7", "space_group": "Pm", "property": "electric field gradients and quadrupole couplings", "method": {"name": "r²SCAN", "program": "dft", "known_error": "In our tests on 74 crystals, 83 quadrupole couplings of various elements lay typically 10% from the measured ones, and within 25% four times in five, though small ones can be far off."}, "notes": ["The gradients are for atoms at rest. Vzz is the tensor's principal value of largest size. A coupling is the size of eQVzz/h, for the isotope's tabulated quadrupole moment Q (Stone, IAEA, INDC(NDS)-0833, 2021). A site's number counts its element's sites in the structure's order.", "Spin–orbit coupling is left out, which can move the gradients at and beside Hf. In our tests it moved some heavy elements' by next to nothing, and Bi's in Bi₂Se₃ by over half."], "caution": "Some of these results are doubtful; see the notes after them.", "structure": {"cell": {"a": 6.464, "b": 3.508, "c": 8.79, "beta": 90.3}, "sites": [["Hf", "1a", 0, 0, 0], ["Hf", "1a", 0.5001, 0, 0.1818], ["Hf", "1b", 0.0572, 0.5, 0.5142], ["Hf", "1b", 0.5561, 0.5, 0.6794], ["Ge", "1a", 0.901, 0, 0.3007], ["P", "1a", 0.3712, 0, 0.4903], ["P", "1a", 0.3924, 0, 0.8836], ["P", "1a", 0.8718, 0, 0.7], ["P", "1b", 0.1705, 0.5, 0.8045], ["P", "1b", 0.1768, 0.5, 0.1966], ["P", "1b", 0.6669, 0.5, 0.3837], ["P", "1b", 0.6811, 0.5, 0.9881]], "relaxed_in": "r²SCAN", "starting_structure": "a guess, made by putting other elements into another crystal's structure, and relaxing or resizing it with learned potentials"}, "values": {"sites": {"Hf1": {"Vzz_1e21_V_per_m2": -9.7, "asymmetry": 0.31, "isotope": "177Hf", "quadrupole_coupling_size_MHz": 791, "highest_NQR_line_MHz": 168}, "Hf2": {"Vzz_1e21_V_per_m2": -3.63, "asymmetry": 0.01, "isotope": "177Hf", "quadrupole_coupling_size_MHz": 296, "highest_NQR_line_MHz": 63.4}, "Hf3": {"Vzz_1e21_V_per_m2": 5.54, "asymmetry": 0.34, "isotope": "177Hf", "quadrupole_coupling_size_MHz": 451, "highest_NQR_line_MHz": 95.5}, "Hf4": {"Vzz_1e21_V_per_m2": -4.99, "asymmetry": 0.81, "isotope": "177Hf", "quadrupole_coupling_size_MHz": 407, "highest_NQR_line_MHz": 81.0}, "Ge": {"Vzz_1e21_V_per_m2": -20.0, "asymmetry": 0.04, "Vzz_axis": "at 89° to its shortest bond (to P)", "isotope": "73Ge", "quadrupole_coupling_size_MHz": 95.0, "highest_NQR_line_MHz": 15.8}, "P1": {"Vzz_1e21_V_per_m2": 3.24, "asymmetry": 0.64}, "P2": {"Vzz_1e21_V_per_m2": -10.0, "asymmetry": 0.14}, "P3": {"Vzz_1e21_V_per_m2": -2.52, "asymmetry": 0.97}, "P4": {"Vzz_1e21_V_per_m2": -9.74, "asymmetry": 0.16}, "P5": {"Vzz_1e21_V_per_m2": 2.91, "asymmetry": 0.77}, "P6": {"Vzz_1e21_V_per_m2": -6.79, "asymmetry": 0.09}, "P7": {"Vzz_1e21_V_per_m2": 2.41, "asymmetry": 0.76}}}, "ground_state": {"method": "r²SCAN", "program": "dft", "energy_above_hull_meV_per_atom": 46, "magnetic_order": "none"}, "notes_on_the_results": {"notes": ["By Löwdin's projections, Ge's p orbital along the axis of Vzz holds 1.16 electrons, and the two across it 0.79 each on average. These counts move charge from anions to cations, so they compare only between sites with like neighbours, and to about 0.03 electron. In our tests such counts followed large changes of a gradient, but not always those of about 10%.", "At Hf1, Hf2, Hf3, Hf4, P1, P2, P3, P4, P5, P6 and P7, a coarser mesh of k-points may change the gradient by up to a quarter, or by 0.04 × 10²¹ V/m² where it is small.", "Where the asymmetry is near 1, Vzz's sign and axis say little."]}, "run_times": {"this_property": ["r²SCAN single point with electric field gradients, 2 runs (12 atoms): 23 s (420 k-points) and 38 s (910 k-points) on 16 vCPUs (AMD EPYC).", "r²SCAN single point (12 atoms, 420 k-points): 29 s on 16 vCPUs (AMD EPYC).", "Together these used 24 vCPU-minutes."]}}